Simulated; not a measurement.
{"formula": "Ir6Sn5B2", "space_group": "P-62m", "property": "Seebeck coefficient against doping and temperature", "of": {"carriers": "electrons"}, "method": {"name": "Boltzmann equation at a constant relaxation time, on HSE06's bands with spin–orbit coupling, as our own script fitted them to its levels and r²SCAN's", "program": "The DFT code and BoltzTraP2 26.3.1", "known_error": "In our tests on five undoped semimetals at 300 K, it had the wrong sign in two, and missed the measured coefficients by 8 to 79 μV/K, while it gave another, Fe₂VAl, a false gap of about 1 eV. In later tests with the DFT code on ScAs and WSi₂, whose bands overlap by over 1 eV, it had the right signs, and missed their small coefficients by up to 7 μV/K. Our only test on a doped crystal whose bands overlap by over 0.1 eV in r²SCAN was Cu₃SbSe₄, which is really a semiconductor, and there it missed measured coefficients by up to 370 μV/K."}, "notes": ["Each mass is that of one parabolic band with as many electrons and the same conductivity or Seebeck coefficient. Those are of the electrons alone, and count the undoped crystal's own among them.", "The values without an axis are for grains of all orientations side by side.", "While one sign of carrier conducts, the coefficient depends on how the relaxation time changes with energy, and not on its length. The second set of values has scattering in proportion to the density of states, which in doped crystals missed measurements by more, nearly always falling short, and sometimes had the wrong sign. Among undoped semimetals it had the measured sign in CoSi, NbP, NbAs, TaAs and ScAs, but on r²SCAN's bands not in Fe₂VAl.", "Doping only moves the Fermi level in the static crystal's bands, which is crude at 10²¹ per cm³. Phonon drag and polarons are left out, and whether the crystal can be so doped or so heated isn't calculated."], "caution": "Some of these results are doubtful; see the notes after them.", "structure": {"cell": {"a": 6.645, "c": 5.611}, "sites": [["Ir", "6i", 0.2536, 0, 0.2456], ["Sn", "2c", "1/3", "2/3", 0], ["Sn", "3g", 0.597, 0, 0.5], ["B", "1a", 0, 0, 0], ["B", "1b", 0, 0, 0.5]], "relaxed_in": "r²SCAN", "starting_structure": "a measured one from the Crystallography Open Database"}, "values": {"net_doping_per_cm3": [1e+18, 1e+19, 1e+20, 1e+21], "seebeck_coefficient_microvolt_per_K": {"300 K": [-1, -1, -2, -2], "600 K": [3, 3, 2, -2], "900 K": [6, 6, 5, 0]}, "seebeck_coefficient_with_scattering_by_density_of_states_microvolt_per_K": {"300 K": [3, 3, 3, -3], "600 K": [0, 0, 0, -2], "900 K": [1, 1, 1, 1]}, "seebeck_coefficient_by_axis_microvolt_per_K": {"a": {"300 K": [-2, -2, -2, -2], "600 K": [2, 2, 1, -2], "900 K": [4, 4, 4, -2]}, "c": {"300 K": [0, 0, -1, -2], "600 K": [3, 3, 3, -2], "900 K": [8, 8, 7, 1]}}, "conductivity_over_relaxation_time_1e18_per_ohm_m_s": {"300 K": [180, 180, 180, 190], "600 K": [190, 190, 190, 190], "900 K": [190, 190, 190, 190]}, "conductivity_over_relaxation_time_by_axis_1e18_per_ohm_m_s": {"a": {"300 K": [150, 150, 150, 150], "600 K": [150, 150, 150, 150], "900 K": [150, 150, 150, 150]}, "c": {"300 K": [260, 260, 260, 270], "600 K": [270, 270, 270, 270], "900 K": [270, 270, 270, 270]}}, "undoped_seebeck_coefficient_microvolt_per_K": {"300 K": -1, "600 K": 3, "900 K": 6}, "undoped_seebeck_coefficient_with_scattering_by_density_of_states_microvolt_per_K": {"300 K": 3, "600 K": 0, "900 K": 1}, "undoped_seebeck_coefficient_by_axis_microvolt_per_K": {"a": {"300 K": -2, "600 K": 2, "900 K": 4}, "c": {"300 K": 0, "600 K": 3, "900 K": 8}}, "undoped_conductivity_over_relaxation_time_1e18_per_ohm_m_s": {"300 K": 180, "600 K": 190, "900 K": 190}, "undoped_conductivity_over_relaxation_time_by_axis_1e18_per_ohm_m_s": {"a": {"300 K": 150, "600 K": 150, "900 K": 150}, "c": {"300 K": 260, "600 K": 270, "900 K": 270}}, "undoped_carriers_of_each_sign_per_cm3": {"300 K": 7.9e+20, "600 K": 8.6e+20, "900 K": 9.6e+20}, "fermi_level_above_the_conduction_band_bottom_eV": {"300 K": [0.34, 0.34, 0.35, 0.44], "600 K": [0.34, 0.34, 0.35, 0.44], "900 K": [0.34, 0.34, 0.35, 0.44]}, "conductivity_mass_in_electron_masses": {"300 K": [0.31, 0.31, 0.32, 0.35], "600 K": [0.33, 0.33, 0.33, 0.36], "900 K": [0.35, 0.35, 0.36, 0.39]}, "seebeck_mass_in_electron_masses": {"300 K": [1.3, 1.3, 1.3, 1.2], "600 K": [1.2, 1.2, 1.2, 1.1], "900 K": [1.1, 1.1, 1.1, 1.1]}, "highest_power_factor_over_relaxation_time_1e10_W_per_m_K2_s": {"300 K": 0.11, "600 K": 0.097, "900 K": 0.0034}, "doping_at_that_power_factor_per_cm3": {"300 K": 4e+20, "600 K": 1e+21, "900 K": 1e+21}, "seebeck_coefficient_at_that_power_factor_microvolt_per_K": {"300 K": -2, "600 K": -2, "900 K": 0}, "overlap_of_these_bands_eV": 0.85}, "ground_state": {"method": "r²SCAN", "program": "dft", "energy_above_hull_meV_per_atom": 0, "magnetic_order": "none"}, "notes_on_the_results": {"notes": ["The bands are r²SCAN's, corrected by a fit to HSE06's own levels at 48 k-points. Near the edges the fit misses a point that is left out of it by about 17 meV, on average.", "The bands have an overlap of 0.85 eV, against an overlap of 0.67 eV in r²SCAN with spin–orbit coupling. A narrow gap or an overlap can change much with the method, and these results with it. HSE06 was made self-consistent on a thin k-mesh, which can widen a narrow gap by about 0.05 eV.", "Within 0.3 eV of their bottom, the conduction bands have minima at a point near k = (0.03, 0, 0.49) (one valley, with one spin), at a point near k = (0.19, 0.01, 0.35) (12 valleys, with one spin, 0.15 eV higher), at a point near k = (0.29, 0.29, 0.44) (6 valleys, with one spin, 0.27 eV higher) and at a point near k = (0.31, 0.31, 0.5) (6 valleys, with one spin, 0.28 eV higher). Here k is in the reciprocal axes of the conventional cell. Valleys with a barrier of under 15 meV between them count as one. Where the coupling parts the spins, a valley that is named for a point may lie beside it.", "BoltzTraP2 interpolated the bands from 655 k-points that symmetry leaves distinct, and misses further points in and around the overlap by about 10 meV.", "If the real crystal has a gap, even HSE06 may leave it too narrow or closed, since the structure was relaxed without one, which can move the bonds that set it.", "The undoped crystal's own electrons and holes change the coefficient by 10 μV/K or more up to 10²¹ per cm³ at 300 K, up to 10²¹ at 600 K and up to 10²¹ at 900 K, and the second set's often at heavier doping and lower temperature too. Those values, of which some even have their sign reversed, hang on the overlap, and on giving electrons and holes the same relaxation time.", "The undoped values hang on the overlap, and the coefficient above all on the assumption that electrons and holes have the same relaxation time. At 300 K the two sets disagree even in its sign, so the bands alone don't settle it.", "The highest power factor is sought among the dopings of 10¹⁷ to 10²¹ per cm³ that give the coefficient the carriers' own sign, and leave the Fermi level within 0.5 eV of the overlap. At 600 and 900 K it is still rising at one of those limits. At 300, 600 and 900 K its coefficient is under 100 μV/K in size, so the carriers' own conduction of heat would leave a poor thermoelectric."]}, "run_times": {"this_property": ["r²SCAN+SOC single point with band energies, 12 runs (13 atoms, 392 k-points): from 42 s (bands at 6 k-points) to 1.8 min (bands at 82 k-points) on 16 vCPUs (AMD EPYC), summing to 15 min.", "Gaussian-process model of a hybrid's correction to the bands, 4 runs: 2 to 3 s each on 4 vCPUs, summing to 9 s.", "HSE06+SOC single point with band energies, 6 runs (13 atoms, 3×3×3 k-mesh, light settings): from 3.5 min (bands at 6 k-points) to 9.5 min (bands at 9 k-points) on 32 vCPUs (AMD EPYC), summing to 35 min.", "BoltzTraP2, band interpolation and Boltzmann transport (13 atoms, 22 bands, 655 irreducible k-points): 29 s on 4 vCPUs (Intel Xeon).", "BoltzTraP2, band interpolation and search for valleys (13 atoms, 22 bands, 655 irreducible k-points): 21 s on 4 vCPUs (Intel Xeon).", "Together these used 23 vCPU-hours."]}}